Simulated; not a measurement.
{"material": "amorphous Si₈₄Al₁₆ oxide", "nominal_atomic_percent": {"Al": 5.48, "O": 65.75, "Si": 28.77}, "how_its_cells_were_made": "The learned potential PET-MAD-S 1.6 cooled 6 melts of about 101 atoms (starting temperature 4300 to 4500 K) at 94 to 99 K/ps, with its pressure corrected to DFT's, to 45% of their starting temperature, and then to 300 K in a few ps. VASP, in r²SCAN+rVV10 without spin, then relaxed each glass's atoms and volume at 0 K. Springs kept the hot anions from pairing. So fast a quench leaves more disorder than a real glass has, and the composition may really crystallise or unmix.", "cell": "Number 3 of 6. One cell's values scatter about the glass's.", "atoms_in_the_cell": {"Al": 4, "O": 64, "Si": 29}, "structure": {"method": "A learned potential's quench, last relaxed in r²SCAN+rVV10 by our DFT code.", "cubic_cell_side_angstrom": 11.183, "positions_angstrom": {"Al": [[4.15, 9.18, 4.41], [8.36, 10.7, 5.99], [1.19, 9.38, 4.2], [3.46, 0.31, 10.05]], "O": [[2.23, 4.32, 1.52], [0.03, 7.43, 1.06], [5.19, 10.6, 4.46], [6.19, 4.58, 7.68], [8.25, 0.11, 0.11], [8.25, 7.69, 9.41], [4.56, 1.61, 9.86], [2.54, 7.19, 1.56], [7.84, 6.52, 6.81], [3.68, 8.87, 6.08], [0.92, 1.2, 5.07], [10.56, 6.43, 8.91], [0.72, 2.88, 3.02], [0.7, 1.09, 7.72], [4.6, 4.27, 9.78], [1.52, 10.27, 6.17], [5.95, 7.55, 5.43], [3.19, 3.74, 6.17], [10.55, 0.43, 1.25], [4.13, 0.23, 6.7], [4.42, 7.36, 3.58], [6.65, 3.01, 10.84], [4.96, 8.04, 1.11], [4.4, 3.01, 0.93], [9.16, 6.44, 2.48], [8.33, 5.09, 9.0], [0.34, 10.03, 8.98], [8.5, 10.65, 2.66], [5.78, 6.61, 9.39], [3.91, 5.8, 7.72], [2.09, 6.08, 5.78], [10.02, 11.12, 6.23], [5.13, 2.15, 5.24], [8.71, 4.51, 4.14], [1.81, 0.76, 10.1], [9.88, 1.37, 3.63], [2.73, 9.5, 3.52], [1.53, 7.69, 8.3], [10.89, 4.78, 1.42], [3.74, 3.47, 3.47], [2.9, 9.98, 8.49], [6.92, 0.43, 6.13], [8.63, 4.07, 6.65], [4.04, 10.29, 11.1], [0.95, 5.46, 3.57], [5.14, 4.98, 4.98], [11.06, 10.2, 3.46], [10.33, 1.04, 9.85], [7.1, 1.62, 1.88], [6.79, 6.2, 3.37], [1.49, 4.99, 8.04], [10.66, 3.23, 5.34], [1.52, 6.17, 10.45], [6.17, 10.3, 1.47], [1.81, 8.73, 10.7], [6.45, 8.58, 7.76], [9.11, 2.55, 0.45], [9.22, 6.07, 11.16], [7.61, 4.27, 1.8], [10.56, 5.77, 5.67], [8.16, 9.02, 5.84], [4.52, 5.48, 1.87], [0.57, 7.87, 4.67], [6.22, 9.08, 10.31]], "Si": [[7.72, 5.05, 7.51], [3.11, 10.14, 6.83], [1.49, 7.39, 0.36], [5.58, 6.4, 4.38], [4.32, 3.53, 4.99], [10.06, 11.18, 2.75], [11.13, 2.19, 4.23], [0.51, 0.48, 9.22], [9.12, 6.35, 9.61], [5.11, 5.31, 8.67], [0.9, 4.36, 2.41], [1.62, 9.07, 9.13], [7.61, 2.89, 0.96], [0.73, 6.33, 4.93], [6.66, 7.98, 9.25], [8.07, 5.33, 2.93], [9.64, 4.46, 5.45], [3.75, 4.04, 1.96], [10.16, 6.21, 1.25], [9.59, 1.04, 0.09], [5.04, 2.94, 10.61], [5.3, 9.46, 0.4], [0.98, 6.26, 8.91], [4.08, 7.03, 1.96], [7.46, 0.06, 1.56], [2.68, 5.11, 6.91], [0.39, 0.34, 6.33], [5.37, 0.55, 5.6], [7.16, 7.95, 6.45]]}}, "density": {"method": "The volume that VASP's r²SCAN+rVV10 gave after the learned potential's quench.", "known_error": "It was 4% from the measured density (root mean square) in 45 oxide glasses and dense films.", "g_per_cm3": 2.31}, "thermal_conductivity": {"method": "Calculated by the harmonic theory of Allen and Feldman, in r²SCAN+rVV10 without spin, by our plane-wave PAW DFT code. That relaxed the cell's atoms again at its volume, to 0.003 eV/Å, and found its force constants by perturbation theory, at 500 eV and Γ. They were interpolated to 4×4×4 wavevectors, with the long-ranged forces of the Born charges. A mode's diffusivity sums its couplings to the others by the heat flux, and we gave that sum's delta function a Gaussian's standard deviation of 1.5 meV, which is four spacings of the lower half of the modes. The modes have Bose–Einstein statistics, and the structure is frozen at every temperature. Anharmonicity, the long free paths of sound waves, any electrons' heat and a film's interfaces are left out.", "known_error": "It usually reads low, and it failed its check on films. For about 55 bulk oxide glasses at room temperature, it gave a median 0.8 of the measured value, and 0.65 to 1.1 for eight in ten. About a quarter of those were measured as diffusivities, which we multiplied by our own heat capacities. For 19 oxide and nitride films the median was 0.8 too, but that range was 0.5 to 1.6, and it predicted the changes between one laboratory's films no better than assuming none. In–Zn and In–Ga–Zn oxides read 0.45 to 0.75, and no oxide of Hf or Zr could be checked. Other temperatures are nearly unchecked, and the cold values can be much lower still, as Si₃N₄'s was at 100 K.", "at_300_k_w_per_m_k": 0.97, "along_x_y_and_z_at_300_k_w_per_m_k": [1.07, 0.885, 0.956], "by_temperature_w_per_m_k": {"100 K": 0.487, "150 K": 0.673, "200 K": 0.803, "250 K": 0.898, "300 K": 0.97, "400 K": 1.07, "500 K": 1.13, "600 K": 1.17}}, "dielectric_response": {"method": "Perturbation theory in r²SCAN+rVV10 by our DFT code, on a shifted 2×2×2 mesh, with the ions' part from the harmonic modes at Γ. One soft mode can dominate that part in a cell.", "known_error": "These weren't themselves checked against measurements. In 356 oxide cells both constants were a median 2% above those of a method in VASP, whose static constant erred by about 25% against measured oxides. That one was 1.6 to 1.8 times too high for five of nine films with much La or Zr, and only 0.4 to 0.6 of the four highest measured constants, those of Nb₂O₅, SrTa₂O₆, LaLuO₃ and a bismuth borate.", "electronic_dielectric_constant": 2.22, "static_dielectric_constant": 4.52, "mean_born_charges_e": {"Al": 2.67, "O": -1.61, "Si": 3.18}}, "run_times": ["r²SCAN+rVV10 relaxation, perturbation theory with a field and Allen–Feldman sums in our DFT code (97 atoms): 350 s on 16 vCPUs (AMD EPYC)."]}